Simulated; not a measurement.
{"formula": "Cu2ZnSnTe3Se", "space_group": "Cm", "property": "surface energy and work function", "of": {"face": "(1 1 0)", "terminations": ["Te, with Zn at 0.64 Å beneath it as cut", "Cu, with Te at 0.57 Å beneath it as cut"]}, "method": {"name": "r²SCAN+rVV10 on a slab", "program": "dft", "known_error": "In our r²SCAN tests, work functions were 0.2 eV too low on average and up to 0.7 (37 faces of 16 crystals), and five elements' mean surface energies within 21% of measurement; compounds' are untested."}, "notes": ["The surface stress is rough: in our test on one face of a metal, it went from 0.8 to 1.9 N/m with the mesh and the thickness.", "The cut breaks 5.0 Cu–Te (2.55 to 2.57 Å), 2.5 Sn–Te (2.80 Å) and 2.5 Zn–Te (2.64 Å) bonds per nm², for the two new faces together.", "The slab's two sides differ, so its energy and stress are their means, and any pair of numbers is in the order of the terminations.", "The slab is bare and stoichiometric. A learned potential (PET-OMat) chose its cut and starting positions, from which r²SCAN+rVV10 relaxed it, with its middle held. A reconstruction may have been missed, and no other thickness was tried.", "The values leave out spin–orbit coupling.", "The remaining notes are on the crystal's structure and ground state.", "r²SCAN+rVV10 puts Cu's and Ag's filled d levels too high, so such a compound's gap is typically 0.6 to 1.1 eV too narrow, and can close."], "caution": "Some of these results are doubtful; see the notes after them.", "values": {"mean_surface_energy_J_per_m2": 0.67, "work_function_eV": [5.47, 5.09], "mean_tensile_surface_stress_averaged_over_directions_N_per_m": 0.8, "outer_atoms_move_out_from_slab_middle_A": [{"Te": 0.06}, {"Cu": -1.53}]}, "structure": {"cell": {"a": 8.444, "b": 8.486, "c": 7.312, "beta": 125.16}, "sites": [["Cu", "4b", 0, 0.2371, 0], ["Zn", "2a", 0.48, 0, 0.4782], ["Sn", "2a", 0.0043, 0, 0.483], ["Te", "2a", 0.5993, 0, 0.2122], ["Te", "4b", 0.1306, 0.2619, 0.7618], ["Se", "2a", 0.1218, 0, 0.2209]], "relaxed_in": "r²SCAN+rVV10", "starting_structure": "a calculated one from the Open Quantum Materials Database", "slab": {"atoms": 24, "thickness_A": 16.1, "surface_cell": {"a": 5.99, "b": 7.31, "gamma": 114.0}}}, "ground_state": {"method": "r²SCAN+rVV10", "program": "dft", "energy_above_hull_meV_per_atom": 42, "magnetic_order": "none"}, "notes_on_the_results": {"notes": ["Relaxing moves Cu atoms by up to 1.8 Å, so the values are of a face that has rearranged, and may no longer end as it was cut.", "Another cut of this face gives 0.56 J/m², as the mean of its two sides.", "Another cut of this face gives 0.63 J/m², as the mean of its two sides."]}, "run_times": {"this_property": ["The learned potential PET-OMat, first guess at the structure, which DFT may not use (8 atoms): 9 s on 4 vCPUs (Intel Xeon).", "The learned potential PET-OMat, screening and relaxations of candidate slabs, 3 runs (at most 112 atoms): from 46 s (1 face) to 3.2 min (14 faces) on 16 vCPUs, summing to 5.2 min.", "r²SCAN+rVV10 relaxation in a fixed cell, 6 runs (cell with vacuum): from 46 s (24 atoms, 25 k-points, 5 steps) to 5.1 min (48 atoms, 20 k-points, 10 steps) on 16 vCPUs (AMD EPYC), summing to 18 min.", "r²SCAN+rVV10 single point, 8 runs: from 54 s (8 atoms, 1,040 k-points) to 3.0 min (48 atoms, 32 k-points, cell with vacuum) on 16 vCPUs (AMD EPYC), summing to 17 min.", "r²SCAN+rVV10 single point, 2 runs: 1.9 min (8 atoms, 1,100 k-points) and 7.6 min (24 atoms, 64 k-points, cell with vacuum) on 4 vCPUs (Intel Xeon 6975P-C).", "r²SCAN+rVV10 single point with band energies, 2 runs (cell with vacuum): 2.4 min (24 atoms, 100 k-points, bands at 38 k-points) and 3.9 min (48 atoms, 40 k-points, bands at 17 k-points) on 16 vCPUs (AMD EPYC).", "r²SCAN+rVV10 single point (8 atoms, 1,024 k-points): 2.9 min on 4 vCPUs (Intel Xeon 6975P-C).", "Together these used 13 vCPU-hours.", "These runs were for 6 cuts of its faces together."]}}